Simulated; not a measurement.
{"formula": "CuC2O2N2H10Cl2", "space_group": "P-1", "property": "electric field gradients and quadrupole couplings", "method": {"name": "r²SCAN+rVV10", "program": "dft", "known_error": "In our tests on 74 crystals, none a known magnet or with a U, 83 quadrupole couplings lay typically 10% from the measured ones, but small ones can be far off, and in four salts with nearly degenerate d orbitals Fe's Mössbauer splittings were mostly 1.6 to 3 times too large."}, "notes": ["The gradients are for atoms at rest. Vzz is the tensor's principal value of largest size. A coupling is the size of eQVzz/h, for the isotope's tabulated quadrupole moment Q (Stone, IAEA, INDC(NDS)-0833, 2021). A site's number counts its element's sites in the structure's order.", "The gradients are those of the magnetic state, whose order, uneven filling of the orbitals or slight distortion can give a site a gradient or an asymmetry that the structure's symmetry forbids. Where it makes a site's atoms differ, the largest is given. An NQR line leaves out the hyperfine field of that order, which would split it.", "Our tests had no ²H, and no ¹⁴N in a molecule. Where water or a CH₃, NH₃ or NH₄ group turns, a measured coupling is an average, and can be far smaller.", "The remaining notes are on the crystal's structure and ground state.", "Without a U, the gap in r²SCAN+rVV10 of a compound with moments on an open d shell can be several times too narrow.", "r²SCAN+rVV10 can choose the wrong magnetic order, or give one to a crystal that really has none."], "caution": "Some of these results are doubtful; see the notes after them.", "structure": {"cell": {"a": 3.737, "b": 5.561, "c": 8.627, "alpha": 99.93, "beta": 98.71, "gamma": 90.98}, "sites": [["N", "2i", 0.0082, 0.1938, 0.8265], ["H", "2i", 0.0156, 0.6238, 0.1314], ["H", "2i", 0.1035, 0.2311, 0.5422], ["H", "2i", 0.1828, 0.5333, 0.3853], ["H", "2i", 0.2594, 0.1741, 0.7922], ["H", "2i", 0.3655, 0.7871, 0.537], ["Cu", "1a", 0, 0, 0], ["C", "2i", 0.1669, 0.7284, 0.4301], ["O", "2i", 0.2524, 0.8676, 0.3142], ["Cl", "2i", 0.4593, 0.2768, 0.1359]], "relaxed_in": "r²SCAN+rVV10", "starting_structure": "a measured one from the Crystallography Open Database"}, "values": {"sites": {"N": {"Vzz_1e21_V_per_m2": 10.7, "asymmetry": 0.68, "isotope": "14N", "quadrupole_coupling_size_MHz": 5.27, "highest_NQR_line_MHz": 4.84}, "H1": {"Vzz_1e21_V_per_m2": 3.12, "asymmetry": 0.12, "isotope": "2H", "quadrupole_coupling_size_MHz": 0.215, "highest_NQR_line_MHz": 0.168}, "H2": {"Vzz_1e21_V_per_m2": 2.73, "asymmetry": 0.1, "isotope": "2H", "quadrupole_coupling_size_MHz": 0.188, "highest_NQR_line_MHz": 0.146}, "H3": {"Vzz_1e21_V_per_m2": 2.64, "asymmetry": 0.09, "isotope": "2H", "quadrupole_coupling_size_MHz": 0.183, "highest_NQR_line_MHz": 0.141}, "H4": {"Vzz_1e21_V_per_m2": 3.02, "asymmetry": 0.14, "isotope": "2H", "quadrupole_coupling_size_MHz": 0.209, "highest_NQR_line_MHz": 0.164}, "H5": {"Vzz_1e21_V_per_m2": 2.65, "asymmetry": 0.08, "isotope": "2H", "quadrupole_coupling_size_MHz": 0.183, "highest_NQR_line_MHz": 0.141}, "Cu": {"Vzz_1e21_V_per_m2": -11.0, "asymmetry": 0.18, "Vzz_axis": "at 89° to its shortest bond (to N)", "isotope": "63Cu", "quadrupole_coupling_size_MHz": 58.4, "highest_NQR_line_MHz": 29.4}, "C": {"Vzz_1e21_V_per_m2": 4.56, "asymmetry": 0.08}, "O": {"Vzz_1e21_V_per_m2": -24.1, "asymmetry": 0.93, "isotope": "17O", "quadrupole_coupling_size_MHz": 14.9, "highest_NQR_line_MHz": 3.99}, "Cl": {"Vzz_1e21_V_per_m2": 10.8, "asymmetry": 0.48, "isotope": "35Cl", "quadrupole_coupling_size_MHz": 21.3, "highest_NQR_line_MHz": 11.0}}}, "ground_state": {"method": "r²SCAN+rVV10", "program": "dft", "energy_above_hull_meV_per_atom": 370, "magnetic_order": "antiferromagnetic"}, "notes_on_the_results": {"notes": ["By Löwdin's projections, Cu's d orbitals hold 9.38 electrons, and dxy + dx²−y² − (dxz + dyz)/2 − dz² is −0.54, with z along the axis of Vzz. These counts move charge from anions to cations, so they compare only between sites with like neighbours, and to about 0.03 electron. A positive imbalance makes Vzz more positive, but uneven p orbitals, which aren't counted, often outweigh it.", "Where the asymmetry is near 1, Vzz's sign and axis say little."]}, "run_times": {"this_property": ["r²SCAN+rVV10 single point with electric field gradients (38 atoms, 120 k-points, spin-polarised): 33 s on 16 vCPUs (AMD EPYC).", "r²SCAN+rVV10 single point (38 atoms, 120 k-points, spin-polarised): 46 s on 16 vCPUs (AMD EPYC).", "Together these used 21 vCPU-minutes."]}}